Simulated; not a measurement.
{"formula": "CsNaBa2Cl6", "space_group": "R3", "property": "relaxed structure and formation energy", "method": {"name": "r²SCAN+rVV10", "program": "dft"}, "notes": ["A learned potential took the relaxation's first steps, and DFT finished it. No distortion of lower symmetry was looked for, except any that an order of spins or orbitals brings, so the crystal may be unstable against one.", "The hull is built from a list of measured and predicted phases of these elements, in the same method. Most of those were relaxed by a learned potential and then loosely by DFT, which in a few left the potential's cell as it was.", "A label such as Ba1 counts that element's sites, in the structure's order.", "The formation energy is relative to bcc Cs, bcc Na, bcc Ba and Cl₂ molecules.", "Our list of phases has no other structure of this formula, so none was compared.", "The gap of a halide in r²SCAN+rVV10 is typically 25 to 35% too narrow, by our tests."], "structure": {"cell": {"a": 7.828, "c": 20.22}, "sites": [["Cs", "3a", 0, 0, 0], ["Na", "3a", 0, 0, 0.4735], ["Ba", "3a", 0, 0, 0.2677], ["Ba", "3a", 0, 0, 0.7817], ["Cl", "9b", 0.0247, 0.3399, 0.5385], ["Cl", "9b", 0.0395, 0.6122, 0.0436]], "relaxed_in": "r²SCAN+rVV10", "before_relaxation": {"source": "a calculated one from the Alexandria database", "space_group": "R3", "cell": {"a": 7.925, "c": 20.973}, "sites": [["Cs", "3a", 0, 0, 0], ["Na", "3a", 0, 0, 0.4775], ["Ba", "3a", 0, 0, 0.2725], ["Ba", "3a", 0, 0, 0.7861], ["Cl", "9b", 0.0206, 0.3455, 0.5404], ["Cl", "9b", 0.0381, 0.6119, 0.047]]}}, "values": {"formation_energy_eV_per_atom": -2.597, "energy_above_hull_meV_per_atom": 119, "cohesive_energy_eV_per_atom": 4.02, "band_gap_eV": 5.59, "gap_is_direct": false, "least_direct_gap_eV": 5.66, "density_g_per_cm3": 2.99, "volume_Å3_per_atom": 35.77, "magnetic_order": "none", "dimensions_of_bonding": 3, "is_polar": true, "nearest_neighbours_Å": {"Na–Cl": 2.88, "Ba–Cl": 3.0, "Cs–Cl": 3.32}, "neighbours": {"Cs": "6 Cl (3 at 3.32 and 3 at 3.59 Å) [CsCl₆ octahedron, angles 74 to 113°]", "Na": "6 Cl (3 at 2.88 and 3 at 2.89 Å) [NaCl₆ octahedron, angles 79 to 101°]", "Ba1": "6 Cl (3 at 3.05 and 3 at 3.06 Å) [BaCl₆ octahedron, angles 74 to 104°]", "Ba2": "6 Cl (3 at 3.00 and 3 at 3.09 Å) [BaCl₆ octahedron, angles 77 to 99°]", "Cl1": "1 Na at 2.89 Å, 2 Ba at 3.05 and 3.09 Å and 1 Cs at 3.59 Å", "Cl2": "1 Na at 2.88 Å, 2 Ba at 3.00 and 3.06 Å and 1 Cs at 3.32 Å"}, "lowest_mixture_of_other_formulas": [{"formula": "BaCl2", "space_group": "Pnma", "share_of_atoms": 0.6, "formation_energy_eV_per_atom": -3.03, "structure_is_from": "the Materials Project"}, {"formula": "CsCl", "space_group": "Pm-3m", "share_of_atoms": 0.2, "formation_energy_eV_per_atom": -2.341, "structure_is_from": "the Materials Project"}, {"formula": "NaCl", "space_group": "Fm-3m", "share_of_atoms": 0.2, "formation_energy_eV_per_atom": -2.147, "structure_is_from": "the Materials Project"}], "energy_above_that_mixture_meV_per_atom": 119}, "notes_on_the_results": {"notes": ["Through its 6 Cl, Na shares a face with 1 Ba, edges with 3 Ba, and corners with 3 Ba. Through its 6 Cl, Ba1 shares a face with 1 Na, and corners with 3 Na and 6 Ba (Ba–Cl–Ba 126 to 147°). Through its 6 Cl, Ba2 shares edges with 3 Na, and corners with 6 Ba (Ba–Cl–Ba 126 to 147°). That count leaves out Cs.", "No moments survive from a start with parallel spins.", "The band gap is indirect, from the zone-boundary point k = (0, 0.5, 1) to Γ. The least direct gap lies at Γ. Here k is in the reciprocal axes of the conventional cell."], "on_the_method": {"known_error": "On compounds with a large volume per atom in our tests, it missed measured formation enthalpies by 0.06 eV per atom and volumes by 1.7% on average. Its competing phases and elements may have used any of our builds. Put on one zero, their energies agreed within 0.13 meV per atom in nine of ten, but about one magnetic run in fifty ended in another state."}}, "run_times": {"relaxation_and_ground_state": ["The learned potential PET-MAD, first guess at the structure, which DFT may not use (10 atoms): 12 s on 4 vCPUs (AMD EPYC).", "r²SCAN+rVV10 single point (10 atoms, 3×3×3 k-mesh, spin-polarised): 9 s on 4 vCPUs (AMD EPYC).", "r²SCAN+rVV10 relaxation (10 atoms, 3×3×3 k-mesh, 6 steps): 11 s on 4 vCPUs (AMD EPYC).", "r²SCAN+rVV10 relaxation (10 atoms, 5×5×5 k-mesh, 2 steps): 4 s on 16 vCPUs (AMD EPYC).", "r²SCAN+rVV10 single point with band energies, 2 runs (10 atoms, 3×3×3 k-mesh): 5 s (bands at 53 k-points) and 5 s (bands at 56 k-points) on 16 vCPUs (AMD EPYC).", "r²SCAN+rVV10 single point with band energies (10 atoms, 3×3×3 k-mesh, bands at 21 k-points): 9 s on 4 vCPUs (AMD EPYC).", "Together these used 6.5 vCPU-minutes."]}}